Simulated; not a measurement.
{"formula": "CdTe", "space_group": "Pmmn", "property": "effective masses", "method": {"name": "r²SCAN+rVV10 without spin–orbit coupling or phonons, as the bare bands' conductivity masses, averaged over each edge's carriers at 300 K", "program": "The DFT code and BoltzTraP2 26.3.1", "known_error": "In our tests against HSE06 with spin–orbit coupling, r²SCAN's mean masses were 8% off for the electrons of 12 semiconductors and 13% off for the holes of nine, which were mostly too light."}, "notes": ["A carrier's mass is the harmonic mean over directions.", "The distance to the next band is the least at one k-point, among the states within 0.1 eV of the edge.", "Spin–orbit coupling on its heavy atoms can change the masses markedly.", "The remaining notes are on the crystal's structure and ground state.", "The gap in r²SCAN+rVV10 is typically 20 to 30% too narrow, by our tests.", "With spin–orbit coupling a gap in r²SCAN+rVV10 is usually too narrow, so it needn't be nearer the real one than the gap without."], "caution": "The crystal's structure or ground state is in some doubt; see the notes after the results.", "structure": {"origin_choice": 2, "cell": {"a": 4.587, "b": 14.153, "c": 6.341}, "sites": [["Cd", "2a", 0.25, 0.25, 0.0302], ["Cd", "4e", 0.25, 0.6026, 0.5194], ["Te", "2b", 0.25, 0.75, 0.2276], ["Te", "4e", 0.25, 0.0717, 0.2343]], "relaxed_in": "r²SCAN+rVV10", "starting_structure": "a calculated one from the Alexandria database"}, "values": {"electron_mass_mₑ": 0.14, "electron_masses_by_direction_mₑ": {"along b": 0.13, "along a": 0.15, "along c": 0.15}, "electron_density_of_states_mass_mₑ": 0.14, "effective_density_of_conduction_states_at_300_K_per_cm3": 1.2e+18, "conduction_bottom_at": "Γ", "distance_to_the_next_conduction_band_eV": 0.57, "hole_mass_mₑ": 0.64, "hole_masses_by_direction_mₑ": {"along a": 0.46, "along c": 0.65, "along b": 1.0}, "hole_density_of_states_mass_mₑ": 1.0, "effective_density_of_valence_states_at_300_K_per_cm3": 2.7e+19, "valence_top_at": "Γ", "distance_to_the_next_valence_band_eV": 0.0}, "measured": ["Measured on CdTe (phase not stated): electron mass 0.096 m_e (zone-centre band edge, estimated for 0 K).", "Measured on CdTe (zincblende, F-43m): electron mass 0.11 m_e (300 K).", "Measured on CdTe (zincblende, F-43m): electron mass 0.1 m_e.", "Measured on CdTe (phase not stated): electron mass 0.096 m_e (at Γ).", "Measured on CdTe (F-43m): electron mass 0.11 m_e (density-of-states).", "Measured on CdTe (zincblende, F-43m): electron mass 0.1 m_e (300 K).", "Measured on CdTe (F-43m): hole mass 0.72 mₑ (of the heavy hole).", "Measured on CdTe (zincblende, F-43m): hole mass 0.66 m_e (77 K).", "Measured on CdTe (zincblende, F-43m): hole mass 0.75 m_e (300 K).", "Measured on CdTe (zincblende, F-43m): hole mass 0.66 m_e.", "Measured on CdTe (F-43m): hole mass 0.72 m_e."], "ground_state": {"method": "r²SCAN+rVV10", "program": "dft", "energy_above_hull_meV_per_atom": 87, "magnetic_order": "none"}, "notes_on_the_results": {"notes": ["The remaining notes are on the crystal's structure and ground state.", "The crystal's relaxation moved far from the starting structure.", "The crystal lies 87 meV per atom above another structure of this formula, a measured one (COD 9008840) in space group F-43m."]}, "run_times": {"this_property": ["r²SCAN+rVV10 single point with band energies, 6 runs (12 atoms, 24 k-points): from 9 s (bands at 36 k-points) to 27 s (bands at 320 k-points) on 16 vCPUs (AMD EPYC), summing to 2.0 min.", "r²SCAN+rVV10 single point with band energies (12 atoms, 24 k-points, bands at 1 k-point): 12 s on 4 vCPUs (AMD EPYC).", "BoltzTraP2, band interpolation and Boltzmann transport (12 atoms, 7 bands, 668 irreducible k-points): 17 s on 4 vCPUs (AMD EPYC).", "Together these used 33 vCPU-minutes."]}}